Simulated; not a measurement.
{"formula": "BaMgSn", "space_group": "Pnma", "property": "lattice thermal conductivity", "of": {"temperature_K": 600}, "method": {"name": "the phonons' Boltzmann equation with three-phonon, four-phonon and isotope scattering, and wave-like tunnelling between branches, on forces from r²SCAN", "program": "The DFT code, phono3py 4.13 and FourPhonon 1.3, with our own scripts for the force constants", "known_error": "In our test of r²SCAN near 300 K on 44 crystals that are bonded in three dimensions, it lay typically 13% above single crystals' measured values and 50% above polycrystals', and one in ten was off by a factor of 2."}, "notes": ["Ba and Mg are ordered here on sites with like surroundings, over which a real sample may mix them at random. The conductivity is the ordered model's. Scattering by disorder is left out, so the disordered alloy's may be several times lower, above all where it mixes unlike masses.", "The conductivity is a mean over directions, for the perfect lattice as it is at 0 K, whether or not that survives to this temperature.", "The strongest bonds set the cubic forces' share, which says little of a loosely held atom.", "The carriers' medians are weighted by the heat that each mode carries, and that of the free path needn't be the product of the other two. These medians follow whichever modes still carry the heat, so more scattering can raise them.", "Branches are counted from the lowest at each wavevector.", "The phonons' mesh has 637 wavevectors, and a listed mode's share of the heat is that of all its equivalent wavevectors together. The modes nearest Γ also stand for the longer waves that the mesh misses, so their shares, and those of the lowest frequencies, depend on the mesh. The four-phonon rates are sampled at random, so the lifetime and share of a mode that is scattered mostly that way can be far off.", "Tunnelling between branches is in the conductivity, and is left out of the shares of the heat and of the medians.", "Wavevectors q are in the reciprocal axes of the conventional cell.", "The values leave out spin–orbit coupling.", "The remaining notes are on the crystal's structure and ground state.", "The ground state's two gaps alone don't show whether spin–orbit coupling has inverted the bands.", "With spin–orbit coupling a gap in r²SCAN is usually too narrow, unless the bands are inverted, so it needn't be nearer the real one than the gap without."], "caution": "Some of these results are doubtful; see the notes after them.", "structure": {"cell": {"a": 8.607, "b": 5.102, "c": 8.881}, "sites": [["Ba", "4c", 0.0056, 0.25, 0.1912], ["Mg", "4c", 0.1513, 0.25, 0.5733], ["Sn", "4c", 0.2937, 0.25, 0.898]], "relaxed_in": "r²SCAN", "starting_structure": "a calculated one from the Open Quantum Materials Database"}, "values": {"conductivity_W_per_m_K": 1.1, "conductivity_by_axis_W_per_m_K": {"a": 1.2, "b": 1.3, "c": 0.9}, "isotopically_pure_conductivity_W_per_m_K": 1.1, "conductivity_in_100_nm_grains_W_per_m_K": 0.91, "conductivity_by_axis_within_one_100_nm_grain_W_per_m_K": {"a": 0.92, "b": 1.1, "c": 0.76}, "frequency_below_which_heat_is_carried_in_100_nm_grains_cm-1": {"50%": 46, "90%": 80}, "percent_of_heat_by_the_lowest_three_branches_in_100_nm_grains": 59, "lattice_thermal_diffusivity_mm2_per_s": 0.88, "isochoric_heat_capacity_MJ_per_m3_K": 1.26, "heat_carriers": {"median_free_path_nm": 13, "median_speed_km_per_s": 2.0, "median_lifetime_ps": 6.6, "percent_of_heat_capacity_that_carries_half_the_heat": 1.4}, "frequency_below_which_heat_is_carried_cm-1": {"50%": 41, "90%": 77}, "percent_of_heat_by_frequency_cm-1": {"0 to 20": 17, "20 to 30": 17, "30 to 40": 14, "40 to 50": 15, "50 to 60": 11, "60 to 70": 10, "70 to 80": 7, "80 to 90": 4, "over 90": 4}, "percent_of_heat_by_branch": {"1": 21, "2": 19, "3": 26, "4": 6, "5": 5, "6": 3, "7 to 36": 21}, "modes_that_carry_the_most_heat": [{"branch": 3, "at": "q = (1/7, 0, 0)", "equivalent_wavevectors": 2, "frequency_cm-1": 21, "speed_km_per_s": 3.8, "lifetime_ps": 38, "percent_of_heat": 3.6}, {"branch": 3, "at": "q = (0, 1/13, 0)", "equivalent_wavevectors": 2, "frequency_cm-1": 19, "speed_km_per_s": 3.7, "lifetime_ps": 34, "percent_of_heat": 2.6}, {"branch": 3, "at": "q = (1/7, 1/13, 1/7)", "equivalent_wavevectors": 8, "frequency_cm-1": 35, "speed_km_per_s": 3.6, "lifetime_ps": 9.0, "percent_of_heat": 2.2}, {"branch": 2, "at": "q = (1/7, 1/13, 1/7)", "equivalent_wavevectors": 8, "frequency_cm-1": 22, "speed_km_per_s": 2.3, "lifetime_ps": 21, "percent_of_heat": 2.1}, {"branch": 3, "at": "q = (0, 1/13, 1/7)", "equivalent_wavevectors": 4, "frequency_cm-1": 29, "speed_km_per_s": 3.8, "lifetime_ps": 14, "percent_of_heat": 2.1}, {"branch": 1, "at": "q = (1/7, 1/13, 0)", "equivalent_wavevectors": 4, "frequency_cm-1": 17, "speed_km_per_s": 2.3, "lifetime_ps": 37, "percent_of_heat": 2.0}, {"branch": 3, "at": "q = (0, 0, 1/7)", "equivalent_wavevectors": 2, "frequency_cm-1": 16, "speed_km_per_s": 2.9, "lifetime_ps": 34, "percent_of_heat": 1.8}, {"branch": 3, "at": "q = (1/7, 0, 1/7)", "equivalent_wavevectors": 4, "frequency_cm-1": 28, "speed_km_per_s": 3.5, "lifetime_ps": 10, "percent_of_heat": 1.4}], "heat_capacity_weighted_anharmonic_linewidth_percent_of_frequency": 3.3, "that_linewidth_without_four_phonon_scattering_percent": 2.2, "cubic_forces_at_classical_thermal_displacements_percent_of_harmonic": 27, "four_phonon_percent_of_heat_carrying_phonons_scattering": 17, "tunnelling_percent_of_conductivity": 9}, "ground_state": {"method": "r²SCAN", "program": "dft", "energy_above_hull_meV_per_atom": 27, "magnetic_order": "none"}, "notes_on_the_results": {"notes": ["The force constants were fitted to the forces in 118 randomly displaced supercells, without the long-range forces of Born charges, which couldn't be calculated.", "The conductivity would be 23% higher without four-phonon scattering, and 1% lower in the relaxation-time approximation.", "Our own correction for the longest sound waves, which phono3py's mesh samples poorly, gives 10% of the conductivity.", "The grains' walls are taken to scatter every phonon. The conductivity in grains includes 0.10 W/(m K) of tunnelling, which was calculated again with the walls' scattering added to the modes' widths. The values by axis within one grain include tunnelling.", "Tunnelling isn't calculated again for the mean values without four-phonon scattering and with one isotope of each element, but is held at 0.10 W/(m K).", "By the fitted force constants, the lowest optical mode at Γ is 52 cm⁻¹, moving the atoms mostly along c, with 53% of its kinetic energy on Ba and 41% on Sn; and the lowest mode of the waves that double the cell, at q = (1/2, 0, 0), is 38 cm⁻¹, moving the atoms mostly along c, with 54% of its kinetic energy on Ba and 38% on Sn. Under 40 cm⁻¹ the fit can be off by tens of cm⁻¹, and can hide a weak instability. A mode can be low because its atoms are heavy, so these shares needn't show which atom is held most loosely.", "A separate calculation of its harmonic spectrum, by frozen waves, found no imaginary mode at its own wavevectors.", "The remaining notes are on the crystal's structure and ground state.", "The crystal lies 27 meV per atom above another structure of this formula, in space group P4/nmm.", "In r²SCAN, a gap as narrow as this crystal's is often half the real one, or less."]}, "run_times": {"this_property": ["Drawing of randomly displaced supercells: 1 s on 4 vCPUs (Intel Xeon).", "r²SCAN single point, 122 runs: from 18 s (36 atoms, 15 k-points) to 2.4 min (60 atoms, 32 k-points) on 16 vCPUs, summing to 93 min.", "phono3py and FourPhonon, phonon Boltzmann transport with three-phonon scattering and randomly sampled four-phonon processes, after a fit of force constants to given forces (12 atoms, 637 three-phonon q-points): 2.0 min on 16 vCPUs (Intel Xeon).", "Together these used 25 vCPU-hours."]}}